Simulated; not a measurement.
{"formula": "YHfAu6", "space_group": "Pmm2", "property": "relaxed structure and formation energy", "method": {"name": "r²SCAN", "program": "our DFT code", "known_error": "On alloys and other crystals with few anions or none in our tests, it missed measured formation enthalpies by 0.05 eV per atom and volumes by 1.5% on average. Its competing phases and elements may have used any of our builds. Put on one zero, their energies agreed within 0.13 meV per atom in nine of ten, but about one magnetic run in fifty ended in another state."}, "notes": ["A learned potential took the relaxation's first steps, and DFT finished it. No distortion of lower symmetry was looked for, except any that an order of spins or orbitals brings, so the crystal may be unstable against one.", "The values with spin–orbit coupling rest on a further run, with no atom moved. All the others leave it out. In our tests on six compounds, our DFT code and VASP differed by 0.01 eV per atom on average in the coupling's effect on the formation energy.", "The hull is built from a list of measured and predicted phases of these elements, in the same method. Most of those were relaxed by a learned potential and then loosely by DFT, which in a few left the potential's cell as it was.", "In our tests the cohesive energies of 22 transition metals missed by 0.4 eV per atom on average, and a compound carries its elements' errors in proportion.", "The states at the Fermi level are averaged over about 0.1 eV.", "A label such as Au1 counts that element's sites, in the structure's order.", "The formation energy is relative to hcp Y (ferromagnetic in r²SCAN, unlike the real metal; the moments lower that metal by about 40 meV per Y atom), hcp Hf and fcc Au.", "Our list of phases has no other structure of this formula, so none was compared."], "values": {"formation_energy_eV_per_atom": -0.631, "energy_above_hull_meV_per_atom": 1, "cohesive_energy_eV_per_atom": 4.51, "band_gap_eV": 0.0, "states_at_fermi_level_per_eV_per_atom": 0.33, "unenhanced_sommerfeld_coefficient_mJ_per_K2_per_mol_of_atoms": 0.79, "density_g_per_cm3": 15.96, "volume_Å3_per_atom": 18.85, "magnetic_order": "none", "formation_energy_with_spin_orbit_eV_per_atom": -0.646, "band_gap_with_spin_orbit_eV": 0.0, "states_at_fermi_level_with_spin_orbit_per_eV_per_atom": 0.34, "dimensions_of_bonding": 3, "is_polar": true, "nearest_neighbours_Å": {"Au–Au": 2.84, "Hf–Au": 2.88, "Y–Au": 2.96}, "neighbours": {"Y": "12 Au at 2.96 to 3.08 Å [anticuboctahedron]", "Hf": "12 Au at 2.88 to 3.08 Å [anticuboctahedron]", "Au1": "8 Au (2 at 2.84, 2 at 2.92 and 4 at 3.01 Å), 2 Hf at 2.90 Å and 2 Y at 3.08 Å [anticuboctahedron]", "Au2": "8 Au (2 at 2.91, 2 at 3.01 and 4 at 3.06 Å), 2 Y at 2.96 Å and 2 Hf at 3.08 Å [anticuboctahedron]", "Au3": "8 Au at 2.84 to 3.28 Å, 2 Y at 2.98 and 3.00 Å and 2 Hf at 2.98 Å [anticuboctahedron]", "Au4": "2 Hf at 2.88 and 2.94 Å, 8 Au at 2.91 to 3.19 Å and 2 Y at 3.05 Å [anticuboctahedron]"}, "lowest_mixture_of_other_formulas": [{"formula": "HfAu3", "space_group": "Pmmn", "share_of_atoms": 0.5, "formation_energy_eV_per_atom": -0.505, "structure_is_from": "the Materials Project"}, {"formula": "YAu3", "space_group": "Pmmn", "share_of_atoms": 0.5, "formation_energy_eV_per_atom": -0.759, "structure_is_from": "the Materials Project"}], "energy_above_that_mixture_meV_per_atom": 1}, "structure": {"cell": {"a": 4.894, "b": 6.166, "c": 4.998}, "sites": [["Y", "1a", 0, 0, 0], ["Hf", "1d", 0.5, 0.5, 0.3158], ["Au", "1b", 0, 0.5, 0.0062], ["Au", "1c", 0.5, 0, 0.3346], ["Au", "2g", 0, 0.2664, 0.4971], ["Au", "2h", 0.5, 0.2584, 0.8225]], "relaxed_in": "r²SCAN", "before_relaxation": {"source": "a calculated one from the Open Quantum Materials Database", "space_group": "Pmm2", "cell": {"a": 4.939, "b": 6.157, "c": 5.052}, "sites": [["Y", "1a", 0, 0, 0], ["Hf", "1d", 0.5, 0.5, 0.3137], ["Au", "1b", 0, 0.5, 0.0061], ["Au", "1c", 0.5, 0, 0.3316], ["Au", "2g", 0, 0.2651, 0.497], ["Au", "2h", 0.5, 0.2575, 0.8211]]}}, "notes_on_the_results": {"notes": ["No lower state came from starting with parallel or opposed spins."]}, "run_times": {"relaxation_and_ground_state": ["The learned potential PET-MAD, first guess at the structure, which DFT may not use (8 atoms): 19 s on 4 vCPUs (AMD EPYC).", "Our DFT code, r²SCAN single point, 8 runs (8 atoms): from 14 s (200 k-points, light settings) to 30 s (588 k-points) on 4 vCPUs (AMD EPYC), summing to 2.7 min.", "Our DFT code, r²SCAN single point, 4 runs (16 atoms, spin-polarised, light settings): from 15 s (5×5×5 k-mesh) to 23 s (108 k-points) on 16 vCPUs (AMD EPYC), summing to 75 s.", "Our DFT code, r²SCAN relaxation, 2 runs (8 atoms): 13 s (240 k-points, 5 steps) and 17 s (588 k-points, 4 steps) on 16 vCPUs (AMD EPYC).", "Our DFT code, r²SCAN single point with band energies (8 atoms, 300 k-points, bands at 270 k-points): 18 s on 16 vCPUs (AMD EPYC).", "Our DFT code, r²SCAN single point with density of states (8 atoms, 180 k-points, 1,440-point k-mesh for the density of states): 15 s on 16 vCPUs (AMD EPYC).", "Our DFT code, r²SCAN+SOC single point with density of states (8 atoms, 180 k-points, 1,440-point k-mesh for the density of states): 56 s on 16 vCPUs (AMD EPYC).", "Together these used 64 vCPU-minutes."]}}